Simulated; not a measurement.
{"formula": "SnO2", "crystal": "SnO2", "space_group": "P4_2/mnm", "property": "how much a point defect lowers the lattice thermal conductivity", "of": {"defect": "Pt on Sn's site", "site": "2a (0, 0, 0)", "charge": 0, "unpaired_electrons": 0, "guest's_distance_from_that_site_in_r²SCAN_Å": 0.0, "masses_amu": {"Pt": 195.1, "Sn": 118.7}, "1e20_per_cm3_as_percent_of_the_atoms": 0.12}, "series": ["Defects on Sn's site in SnO2, at a charge of 0, as scatterers of heat", "Pt on Sn's site in SnO2, at each charge, as a scatterer of heat", "Pt on Sn's site in different crystals, at a charge of 0, as a scatterer of heat"], "method": {"programs": "VASP 6.6.1 for the forces, phono3py 4.13 for three-phonon scattering and the Boltzmann equation, FourPhonon 1.3 for four-phonon scattering, and our own scripts for the sum over the three lowest branches, isotope scattering (by Tamura's formula), relaxations, force constants and T-matrix", "steps": ["The defect's spin and starting structure were taken from a separate search of ours in VASP, among several structures. By that search's energies in r²SCAN, set against HSE06's band edges, this is its stable charge for Fermi levels from 1.22 to 2.85 eV above the valence-band top, in a gap of 2.85 eV.", "It was relaxed in r²SCAN in supercells of 72 and 192 sites, and from r²SCAN's structure in HSE06 and in PBEsol in 72, each at that method's own lattice constants. Its distances and stretching constants are given for the large supercell in r²SCAN, and for the small one in the other two.", "In each of those, force constants were calculated for the guest and its first neighbours, and for any far-moved or spin-bearing atoms and their neighbours, by moves of ±0.02 Å, with symmetry used for equivalent atoms. In r²SCAN's small supercell that was done for the nearest 9 atoms, out to about the second neighbours, and every method takes the outer ones' part from there. HSE06 and PBEsol take the change from the small supercell to the large one from r²SCAN. Further out, to about 9 Å, the change in the force constants comes from the defect's strain and the pure crystal's third-order constants.", "Each phonon's rate of scattering is the T-matrix's, which holds to all orders for one defect in an endless crystal (after Mingo and others, 2010). It's averaged over the defect's orientations, multiplied by the concentration, and added to the phonon's other rates. A rate that is given for a frequency is a weighted mean over the phonons within about 12% of it, each scaled to it as the fourth power (or within about 20% and as the square, for the pure crystal's). So near a sharp resonance it can be far from the rate at that very frequency. Mass and bonds interfere, so their separate parts don't add up to the whole. A resonance here is a frequency at which one scattering channel's phase shift rises through an odd multiple of π/2, where that channel scatters as strongly as it can. It may be sharp or very broad, and is counted only if the shift goes on by at least 0.1π before it falls back. The shifts are found with the crystal's spectrum smoothed over about 0.2% of its highest frequency, so a resonance that needs a sharper feature of that spectrum, such as a flat band's edge, isn't counted. In 200 tests on coarser grids of frequencies and wavevectors, 96% gave the same result within 3%. In the others the lowest resonance moved by up to 60%, or was found on only one grid.", "The pure crystal was relaxed in each method, at 0 K and with no thermal expansion. HSE06's was relaxed in r²SCAN with the hybrid's change in the forces and stress added, as found in a supercell of 72 atoms.", "Its harmonic force constants come from moving each atom by ±0.02 Å, in r²SCAN in a supercell of 192 atoms. HSE06's and PBEsol's are those, plus the method's own difference from r²SCAN in 72 atoms. Each supercell has one k-point, away from Γ, and a cutoff of 420 eV. The dipoles' long-range part has VASP's Born charges in PBEsol, and the electronic permittivity in r²SCAN from our DFT code. It's multiplied by 1.06 in HSE06 and 0.89 in PBEsol, as fitted to their distant force constants.", "Its third- and fourth-order constants were fitted to the forces in small, randomly shaken supercells, in r²SCAN and in PBEsol. HSE06 has no fit of its own. It takes r²SCAN's, with the third order multiplied by 1.00, the ratio of the two methods' cubic forces in one shaken supercell.", "The conductivity is the lattice's alone, with three-phonon, four-phonon and natural isotope scattering, and is a mean over directions unless one is named. Relaxation times were summed over a mesh of 7,225 wavevectors, except in the three lowest branches, which our own script summed over 6,000 distinct ones that crowd towards Γ. There the three- and four-phonon rates are interpolated, with the three-phonon ones near Γ calculated on meshes two and four times as fine. For longer waves than were calculated, both are taken to fall as the square of the frequency. What the full solution of the Boltzmann equation adds to the relaxation times' result was taken from a mesh of 1,053 wavevectors, and the tunnelling between branches was added."], "known_error": "This method missed our pass mark against measurements at 300 K. For 11 impurities that give few free carriers, r²SCAN's added thermal resistivity is typically off by a factor of 1.6, either way, where the mark was 1.5. The worst three are off by 2.5 to 3, and the conductivity itself typically by 22%. Of 21 pairs of their samples that differ clearly, 15 are in the right order. A twelfth impurity gave no result. No oxide is in that check. The change in the force constants is cut off beyond the nearest atoms, in every method alike. Against r²SCAN's own forces for a frozen sound wave, on ten dopants, that put the bonds' part of the scattering off by about 10% in the middle of the acoustic band, and by a typical factor of 1.5 (2.7 at worst) at the lowest frequencies tested, either way. Against published calculations of 12 defects, r²SCAN's added resistivity is within 40% for nine. For three shallow dopants it's about two to four times smaller than theirs, which we haven't explained."}, "results": {"r²SCAN": {"mean_conductivity_at_300_K_W_per_m_K": {"pure": 47.4, "1e17 per cm³": 47.4, "1e18 per cm³": 47.3, "1e19 per cm³": 46.8, "1e20 per cm³": 42.0, "1e21 per cm³": 25.1}, "defects_per_cm3_that_lower_it_by": {"a tenth": 8.6e+19, "half": "over 1e21"}, "with_1e20_defects_per_cm3": {"fall_at_300_K_percent": 11, "added_thermal_resistivity_at_300_K_m_K_per_kW": 2.7, "conductivity_at_300_K_with_part_of_the_scattering_W_per_m_K": {"the change of mass alone": 41.1, "the change of the bonds alone": 43.2}, "other_conductivities_W_per_m_K": {"across c, at 300 K": {"pure": 41.5, "with_defects": 36.9}, "along c, at 300 K": {"pure": 59.2, "with_defects": 52.3}, "at 200 K": {"pure": 80.8, "with_defects": 66.5}, "at 400 K": {"pure": 33.2, "with_defects": 30.5}, "at 600 K": {"pure": 20.8, "with_defects": 19.7}, "with boundaries that limit free paths to 20 nm, at 300 K": {"pure": 12.1, "with_defects": 11.3}, "with boundaries that limit free paths to 100 nm, at 300 K": {"pure": 23.9, "with_defects": 21.3}, "with boundaries that limit free paths to 1000 nm, at 300 K": {"pure": 37.8, "with_defects": 33.1}}, "below_which_half_of_the_heat_is_carried_by_relaxation_times_at_300_K": {"frequency_THz": {"pure": 3.1}, "free_path_nm": {"pure": 80}}, "mean_scattering_rates_of_phonons_at_300_K_per_ns": {"1.5 THz": {"by_the_defects": 0.53, "by_their_mass_alone": 0.44, "by_their_bonds_alone": 0.26, "in_the_pure_crystal": 15}, "2 THz": {"by_the_defects": 1.6, "by_their_mass_alone": 2.0, "by_their_bonds_alone": 0.86, "in_the_pure_crystal": 26}, "3 THz": {"by_the_defects": 9.0, "by_their_mass_alone": 29, "by_their_bonds_alone": 9.5, "in_the_pure_crystal": 52}, "4 THz": {"by_the_defects": 31, "by_their_mass_alone": 22, "by_their_bonds_alone": 31, "in_the_pure_crystal": 90}, "6 THz": {"by_the_defects": 28, "by_their_mass_alone": 16, "by_their_bonds_alone": 33, "in_the_pure_crystal": 170}, "8 THz": {"by_the_defects": 54, "by_their_mass_alone": 13, "by_their_bonds_alone": 59, "in_the_pure_crystal": 230}}}, "lowest_resonance": {"frequency_THz": 4.2}, "the_guest's_neighbours": [{"to": "6 O", "distance_Å": 2.03, "stretching_constant_eV_per_Å2": 10.9}], "Sn's_neighbours_in_the_pure_crystal": [{"to": "6 O", "distance_Å": 2.07, "stretching_constant_eV_per_Å2": 7.8}], "principal_stiffnesses_against_moving_that_atom_alone_eV_per_Å2": {"Pt": [36.3, 37.9, 49.5], "Sn in the pure crystal": [20.3, 25.1, 33.6]}}, "HSE06": {"mean_conductivity_at_300_K_W_per_m_K": {"pure": 47.9, "1e17 per cm³": 47.9, "1e18 per cm³": 47.9, "1e19 per cm³": 47.3, "1e20 per cm³": 42.9, "1e21 per cm³": 26.2}, "defects_per_cm3_that_lower_it_by": {"a tenth": 9.5e+19, "half": "over 1e21"}, "with_1e20_defects_per_cm3": {"fall_at_300_K_percent": 10, "added_thermal_resistivity_at_300_K_m_K_per_kW": 2.4, "conductivity_at_300_K_with_part_of_the_scattering_W_per_m_K": {"the change of mass alone": 41.5, "the change of the bonds alone": 43.8}, "other_conductivities_W_per_m_K": {"across c, at 300 K": {"pure": 41.7, "with_defects": 37.5}, "along c, at 300 K": {"pure": 60.4, "with_defects": 53.7}, "at 200 K": {"pure": 82.1, "with_defects": 68.5}, "at 400 K": {"pure": 33.6, "with_defects": 31.1}, "at 600 K": {"pure": 21.0, "with_defects": 20.0}, "with boundaries that limit free paths to 20 nm, at 300 K": {"pure": 12.4, "with_defects": 11.5}, "with boundaries that limit free paths to 100 nm, at 300 K": {"pure": 24.1, "with_defects": 21.7}, "with boundaries that limit free paths to 1000 nm, at 300 K": {"pure": 38.1, "with_defects": 33.7}}, "below_which_half_of_the_heat_is_carried_by_relaxation_times_at_300_K": {"frequency_THz": {"pure": 3.1}, "free_path_nm": {"pure": 83}}, "mean_scattering_rates_of_phonons_at_300_K_per_ns": {"1.5 THz": {"by_the_defects": 0.48, "by_their_mass_alone": 0.43, "by_their_bonds_alone": 0.25, "in_the_pure_crystal": 14}, "2 THz": {"by_the_defects": 1.4, "by_their_mass_alone": 2.0, "by_their_bonds_alone": 0.87, "in_the_pure_crystal": 25}, "3 THz": {"by_the_defects": 8.5, "by_their_mass_alone": 27, "by_their_bonds_alone": 9.6, "in_the_pure_crystal": 51}, "4 THz": {"by_the_defects": 29, "by_their_mass_alone": 23, "by_their_bonds_alone": 31, "in_the_pure_crystal": 90}, "6 THz": {"by_the_defects": 26, "by_their_mass_alone": 17, "by_their_bonds_alone": 34, "in_the_pure_crystal": 170}, "8 THz": {"by_the_defects": 60, "by_their_mass_alone": 13, "by_their_bonds_alone": 59, "in_the_pure_crystal": 220}}}, "lowest_resonance": {"frequency_THz": 4.2}, "the_guest's_neighbours": [{"to": "6 O", "distance_Å": 2.01, "stretching_constant_eV_per_Å2": 11.3}], "Sn's_neighbours_in_the_pure_crystal": [{"to": "6 O", "distance_Å": 2.06, "stretching_constant_eV_per_Å2": 7.6}], "principal_stiffnesses_against_moving_that_atom_alone_eV_per_Å2": {"Pt": [39.4, 40.1, 52.5], "Sn in the pure crystal": [20.4, 24.5, 33.9]}}, "PBEsol": {"mean_conductivity_at_300_K_W_per_m_K": {"pure": 38.6, "1e17 per cm³": 38.6, "1e18 per cm³": 38.6, "1e19 per cm³": 38.1, "1e20 per cm³": 34.2, "1e21 per cm³": 20.6}, "defects_per_cm3_that_lower_it_by": {"a tenth": 8.6e+19, "half": "over 1e21"}, "with_1e20_defects_per_cm3": {"fall_at_300_K_percent": 11, "added_thermal_resistivity_at_300_K_m_K_per_kW": 3.3, "conductivity_at_300_K_with_part_of_the_scattering_W_per_m_K": {"the change of mass alone": 34.0, "the change of the bonds alone": 34.7}, "other_conductivities_W_per_m_K": {"across c, at 300 K": {"pure": 33.7, "with_defects": 30.0}, "along c, at 300 K": {"pure": 48.3, "with_defects": 42.7}, "at 200 K": {"pure": 65.4, "with_defects": 53.8}, "at 400 K": {"pure": 27.1, "with_defects": 24.9}, "at 600 K": {"pure": 16.9, "with_defects": 16.0}, "with boundaries that limit free paths to 20 nm, at 300 K": {"pure": 10.9, "with_defects": 10.1}, "with boundaries that limit free paths to 100 nm, at 300 K": {"pure": 20.7, "with_defects": 18.3}, "with boundaries that limit free paths to 1000 nm, at 300 K": {"pure": 31.4, "with_defects": 27.4}}, "below_which_half_of_the_heat_is_carried_by_relaxation_times_at_300_K": {"frequency_THz": {"pure": 3.0}, "free_path_nm": {"pure": 68}}, "mean_scattering_rates_of_phonons_at_300_K_per_ns": {"1.5 THz": {"by_the_defects": 0.65, "by_their_mass_alone": 0.55, "by_their_bonds_alone": 0.37, "in_the_pure_crystal": 19}, "2 THz": {"by_the_defects": 2.1, "by_their_mass_alone": 2.9, "by_their_bonds_alone": 1.3, "in_the_pure_crystal": 33}, "3 THz": {"by_the_defects": 16, "by_their_mass_alone": 29, "by_their_bonds_alone": 18, "in_the_pure_crystal": 65}, "4 THz": {"by_the_defects": 40, "by_their_mass_alone": 17, "by_their_bonds_alone": 41, "in_the_pure_crystal": 110}, "6 THz": {"by_the_defects": 43, "by_their_mass_alone": 10, "by_their_bonds_alone": 48, "in_the_pure_crystal": 170}, "8 THz": {"by_the_defects": 44, "by_their_mass_alone": 18, "by_their_bonds_alone": 58, "in_the_pure_crystal": 310}}}, "lowest_resonance": {"frequency_THz": 4.0}, "the_guest's_neighbours": [{"to": "6 O", "distance_Å": 2.02, "stretching_constant_eV_per_Å2": 11.0}], "Sn's_neighbours_in_the_pure_crystal": [{"to": "6 O", "distance_Å": 2.07, "stretching_constant_eV_per_Å2": 7.3}], "principal_stiffnesses_against_moving_that_atom_alone_eV_per_Å2": {"Pt": [36.3, 37.4, 49.9], "Sn in the pure crystal": [18.6, 22.7, 31.2]}}}, "agreement": "At 300 K, 1e20 of these defects per cm³ lower the mean conductivity by 11% in r²SCAN, 10% in HSE06 and 11% in PBEsol. So the methods roughly agree on the added resistivity, whose largest value is 1.36 times the smallest. Beside that of the Sn that it replaces, the guest's mean stiffness is 57% higher in r²SCAN, 68% higher in HSE06 and 70% higher in PBEsol. In r²SCAN and HSE06 the change of mass alone scatters more than that of the bonds; in PBEsol the changes of mass and of the bonds scatter about equally. The lowest resonance is at 4.2 THz in r²SCAN, 4.2 THz in HSE06 and 4.0 THz in PBEsol.", "structure": {"host": {"cell_in_Å": {"r²SCAN": {"a": 4.765, "c": 3.207}, "HSE06": {"a": 4.756, "c": 3.194}, "PBEsol": {"a": 4.772, "c": 3.216}}, "sites_in_r²SCAN": [["Sn", "2a", 0.0, 0.0, 0.0], ["O", "4f", 0.3058, 0.3058, 0.0]], "starting_structure": "a measured one from the Crystallography Open Database"}, "the_guest's_place_in_r²SCAN_as_fractions_of_the_cell": [0.0, 0.0, 0.0], "nearby_atoms_in_r²SCAN_in_Å_from_the_guest_with_x_along_a_and_y_in_the_plane_of_a_and_b": [["Pt", 0.0, 0.0, 0.0], ["O", 1.43, 1.43, 0.0], ["O", -1.43, -1.43, 0.0], ["O", 0.91, -0.91, 1.58], ["O", -0.9, 0.91, 1.58], ["O", 0.9, -0.91, -1.58], ["O", -0.91, 0.91, -1.58], ["Sn", 0.0, 0.0, 3.2], ["Sn", 0.0, 0.0, -3.2]]}, "notes": {"on all the methods": ["These values are for this defect alone, spread at random, with no clusters or precipitates. The higher concentrations may be far more than the crystal can dissolve.", "Spin–orbit coupling is left out.", "In r²SCAN, the added resistivity at 1e20 per cm³ changes by 1.8% without the finest mesh of wavevectors, by relaxation times, and by 5.9% if the second neighbours' own force constants come from the strain alone.", "The pure crystal's own force constants and scattering rates were calculated once beforehand, in 563 core-hours, which the runs below leave out."]}, "run_times": ["r²SCAN relaxation in VASP (72 atoms): 488 s on 16 vCPUs (AMD EPYC).", "r²SCAN force constants in VASP (72 atoms): 1,699 s on 16 vCPUs (AMD EPYC).", "the change in the force constants, and the supercell's stability, 4 runs: 1 to 2 s each on 4 vCPUs (AMD EPYC, Intel Xeon).", "r²SCAN relaxation in VASP (192 atoms): 2,142 s on 32 vCPUs (Intel Xeon).", "r²SCAN force constants in VASP, 3 runs (192 atoms): 3,439 to 4,539 s each on 32 vCPUs (AMD EPYC).", "the T-matrix, and the Boltzmann equation in phono3py, 3 runs: 243 to 419 s each on 16 vCPUs (AMD EPYC, Intel Xeon).", "the scattering's phase shifts, for any resonances, 3 runs: 70 to 92 s each on 16 vCPUs (AMD EPYC).", "HSE06 relaxation in VASP (72 atoms): 1,026 s on 32 vCPUs (Intel Xeon).", "HSE06 force constants in VASP, 3 runs (72 atoms): 1,314 to 1,554 s each on 32 vCPUs (AMD EPYC, Intel Xeon).", "PBEsol relaxation in VASP (72 atoms): 190 s on 16 vCPUs (AMD EPYC).", "PBEsol force constants in VASP (72 atoms): 828 s on 16 vCPUs (Intel Xeon)."]}